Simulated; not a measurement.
{"material": "amorphous La₅₈Al₄₂ oxide", "nominal_atomic_percent": {"Al": 16.8, "La": 23.2, "O": 60.0}, "how_its_cells_were_made": "The learned potential PET-MAD-S 1.6 cooled 6 melts of about 100 atoms (starting temperature 3500 to 4300 K) at 78 to 95 K/ps, with its pressure corrected to DFT's, to 45% of their starting temperature, and then to 300 K in a few ps. VASP, in r²SCAN+rVV10 without spin, then relaxed each glass's atoms and volume at 0 K. Springs kept the hot anions from pairing. So fast a quench leaves more disorder than a real glass has, and the composition may really crystallise or unmix.", "cell": "Number 2 of 6. One cell's values scatter about the glass's.", "atoms_in_the_cell": {"Al": 17, "La": 23, "O": 60}, "structure": {"method": "A learned potential's quench, last relaxed in r²SCAN+rVV10 by our DFT code.", "cubic_cell_side_angstrom": 11.349, "positions_angstrom": {"Al": [[0.53, 7.84, 4.77], [2.2, 0.68, 4.95], [7.98, 1.07, 6.86], [2.62, 3.62, 6.71], [6.97, 6.49, 9.05], [0.35, 5.73, 7.46], [5.53, 8.46, 5.48], [7.08, 9.84, 0.42], [3.57, 10.06, 7.43], [8.74, 7.51, 11.11], [9.57, 0.31, 1.73], [0.01, 10.28, 3.8], [10.15, 6.19, 2.34], [3.36, 6.15, 5.41], [10.14, 10.38, 6.6], [1.25, 2.73, 9.79], [4.24, 0.44, 2.48]], "La": [[6.81, 6.88, 3.08], [0.71, 4.55, 4.06], [0.34, 8.7, 0.98], [3.26, 10.48, 10.62], [1.61, 1.76, 1.49], [7.02, 9.77, 8.35], [3.57, 6.77, 9.1], [10.37, 0.3, 9.95], [10.73, 5.29, 10.37], [0.31, 8.68, 8.62], [6.72, 1.57, 1.01], [7.52, 10.49, 3.88], [4.47, 2.44, 9.26], [4.98, 1.14, 5.97], [4.53, 3.56, 3.12], [8.5, 3.28, 3.98], [9.0, 7.07, 6.19], [2.48, 5.52, 0.83], [8.17, 3.23, 8.8], [11.07, 2.12, 6.68], [6.04, 5.07, 0.12], [5.88, 4.68, 6.3], [3.46, 8.48, 2.82]], "O": [[7.8, 8.82, 10.52], [8.19, 6.01, 10.3], [4.64, 6.01, 2.05], [9.34, 9.14, 7.55], [6.87, 11.15, 6.2], [6.05, 2.92, 4.81], [10.61, 6.84, 3.94], [1.06, 3.84, 11.14], [10.86, 2.54, 9.28], [4.23, 0.03, 8.43], [3.28, 4.44, 5.0], [2.56, 8.01, 0.52], [4.94, 6.83, 4.97], [4.3, 3.11, 7.08], [0.22, 7.21, 6.49], [6.89, 9.0, 1.95], [6.67, 3.82, 2.03], [10.04, 5.37, 7.99], [3.98, 4.75, 10.56], [4.25, 1.84, 1.34], [7.27, 8.35, 4.97], [10.86, 1.04, 0.84], [3.56, 5.84, 7.11], [5.91, 0.4, 2.91], [3.13, 10.66, 1.73], [4.97, 9.45, 4.16], [10.08, 10.24, 2.62], [3.48, 1.24, 3.85], [9.93, 4.52, 2.6], [1.07, 6.28, 9.02], [10.72, 2.97, 4.66], [0.84, 0.43, 3.92], [1.09, 8.95, 3.33], [2.19, 3.81, 2.41], [10.38, 7.71, 10.52], [10.91, 9.41, 5.28], [2.11, 6.98, 4.54], [2.68, 9.04, 8.59], [5.71, 10.72, 11.09], [7.71, 5.53, 4.81], [8.42, 11.1, 0.48], [11.32, 11.04, 7.73], [8.84, 7.01, 1.47], [2.0, 2.09, 5.94], [1.02, 4.48, 6.48], [4.98, 9.03, 7.04], [0.71, 10.03, 10.51], [6.53, 2.95, 10.52], [9.34, 0.33, 5.79], [6.53, 4.89, 8.49], [0.24, 6.33, 1.29], [5.63, 7.07, 10.0], [8.54, 0.5, 8.5], [2.9, 10.78, 5.97], [8.51, 1.25, 2.72], [6.52, 2.0, 7.7], [8.68, 2.74, 6.6], [2.12, 1.34, 10.51], [7.25, 7.45, 7.67], [2.22, 3.24, 8.47]]}}, "density": {"method": "The volume that VASP's r²SCAN+rVV10 gave after the learned potential's quench.", "known_error": "It was 4% from the measured density (root mean square) in 45 oxide glasses and dense films.", "g_per_cm3": 5.24}, "thermal_conductivity": {"method": "Calculated by the harmonic theory of Allen and Feldman, in r²SCAN+rVV10 without spin, by our plane-wave PAW DFT code. That relaxed the cell's atoms again at its volume, to 0.003 eV/Å, and found its force constants by perturbation theory, at 500 eV and Γ. They were interpolated to 4×4×4 wavevectors, with the long-ranged forces of the Born charges. A mode's diffusivity sums its couplings to the others by the heat flux, and we gave that sum's delta function a Gaussian's standard deviation of 1 meV, which is four spacings of the lower half of the modes. The modes have Bose–Einstein statistics, and the structure is frozen at every temperature. Anharmonicity, the long free paths of sound waves, any electrons' heat and a film's interfaces are left out.", "known_error": "It usually reads low, and it failed its check on films. For about 55 bulk oxide glasses at room temperature, it gave a median 0.8 of the measured value, and 0.65 to 1.1 for eight in ten. About a quarter of those were measured as diffusivities, which we multiplied by our own heat capacities. For 19 oxide and nitride films the median was 0.8 too, but that range was 0.5 to 1.6, and it predicted the changes between one laboratory's films no better than assuming none. In–Zn and In–Ga–Zn oxides read 0.45 to 0.75, and no oxide of Hf or Zr could be checked. Other temperatures are nearly unchecked, and the cold values can be much lower still, as Si₃N₄'s was at 100 K.", "at_300_k_w_per_m_k": 0.78, "along_x_y_and_z_at_300_k_w_per_m_k": [0.776, 0.759, 0.803], "by_temperature_w_per_m_k": {"100 K": 0.409, "150 K": 0.558, "200 K": 0.661, "250 K": 0.731, "300 K": 0.78, "400 K": 0.839, "500 K": 0.871, "600 K": 0.891}}, "dielectric_response": {"method": "Perturbation theory in r²SCAN+rVV10 by our DFT code, on a shifted 2×2×2 mesh, with the ions' part from the harmonic modes at Γ. One soft mode can dominate that part in a cell.", "known_error": "These weren't themselves checked against measurements. In 356 oxide cells both constants were a median 2% above those of a method in VASP, whose static constant erred by about 25% against measured oxides. That one was 1.6 to 1.8 times too high for five of nine films with much La or Zr, and only 0.4 to 0.6 of the four highest measured constants, those of Nb₂O₅, SrTa₂O₆, LaLuO₃ and a bismuth borate.", "electronic_dielectric_constant": 3.73, "static_dielectric_constant": 21.5, "mean_born_charges_e": {"Al": 2.65, "La": 4.0, "O": -2.28}}, "run_times": ["r²SCAN+rVV10 relaxation, perturbation theory with a field and Allen–Feldman sums in our DFT code (100 atoms): 531 s on 16 vCPUs (AMD EPYC)."]}